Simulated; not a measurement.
{"material": "amorphous TiO₂", "defect": "Ca in place of Ti", "method": "These results are calculated by density functional theory, in the hybrid HSE06 unless a key names another functional. The film is modelled by 6 periodic cells, with no surface, which were chosen from 8 for a low energy and a wide gap. First the learned potential PET-MAD-S 1.6 quenched them from the melt at about 50 K/ps, with springs to keep hot anions from pairing. r²SCAN then aged each by keeping whichever of over 100 local disturbances lowered it, and r²SCAN+rVV10 relaxed it to zero stress. Plain r²SCAN then relaxed its atoms once more. Each site is a random Ti atom of a cell. The film only relaxes about the defect, and isn't melted or annealed with it, so an impurity that was there during growth may be bonded otherwise. Our plane-wave PAW DFT code relaxed each charge at fixed volume and spin, first in r²SCAN (500 eV) from distorted starts and from the neighbouring charges' structures, and then in HSE06 (450 eV) from the best of those, at Γ. Spin–orbit coupling and zero-point motion are left out. Charged cells have Kumagai and Oba's correction, and vertical levels that of Gake et al., both in our own code, with the film's dielectric constants from perturbation theory in r²SCAN, at Γ in one to three of its cells.", "known_error": "In our tests, mostly on vacancies, H and main-group guests in oxides and nitrides, a site's thermodynamic level in HSE06 moved by 0.05 eV in VASP at the same structures (root mean square), by 0.2 in a cell four times as large, and by 0.2 with 60% more starts, which moved a mean of six sites by 0.1. Most hardly moved, and a few by 1 eV or more. Those starts moved HSE06's vertical levels by 0.4 eV, and formation energies in both HSE06 and r²SCAN by 0.2, apart from two sites in Si₃N₄. Where we compared them, HSE06's gaps of such cells lay from about 1.5 eV under measured ones (SiO₂ and AlN) to about 1 over (Nb₂O₅), so whether a level near an edge is in a real film's gap isn't settled.", "check_against_measurements": "In HSE06, eleven vertical levels in amorphous oxides were 0.9 eV from measured absorption, photoemission and detrapping energies (root mean square), which misses our bar of 0.6, though an absorption also has the attraction that these leave out. The error in a change was 1.2 eV, against 2.1 for predicting none. HSE06's thermodynamic levels in two silicate glasses failed against redox potentials in melts: under 80% of pairs were in order, and changes were worse than predicting none. A melt compensates each charge and these cells don't, and the errors follow the defect's charge, by about 1 eV for each unit.", "definitions": "A level is the Fermi level at which two relaxed charges are equal in energy, whatever barrier lies between them. A vertical level keeps the atoms of its first charge, and has no attraction between electron and hole. Each method's edges are its own highest filled and lowest empty levels of the same cell with nothing added. They can be tail states, and they and the film's own traps can lie on the miscoordinated atoms that a fast quench leaves. U is the level at which a charge gains an electron less that at which it loses one. It is given only at sites where every carrier is on or beside the defect, and the spin on the Ca changes in both steps with no bond between anions made or broken, so its mean needn't be the difference of the mean levels. A carrier counts as spread if under about half of it lies in a sphere of 15 atoms' volume. So small a cell can't hold a shallow, hydrogen-like state. A state with no unpaired electron is spin-restricted. Each method has its own state of each charge, which is the lowest that it found, except that one with a spread carrier has to be 0.7 eV lower to count, and one with a carrier trapped elsewhere 0.5 eV. Charges that weren't tried can be lower, as the film itself can trap further carriers. A bond is any contact within 0.45 Å of the covalent radii's sum that no third atom bridges at over 80°. Formation energies have the Fermi level at the method's own valence edge, and exchange atoms with fcc Ca and ω-Ti. They leave out what the glass itself gained, where undoing the defect shows a gain. If the Ca held all the change, its formal valence would be the charge plus 4. An atom's spin or share is that in its Voronoi cell.", "charges_tried": ["0", "−1", "−2"], "site": "2 of 6", "place_angstrom": [3.88, 4.9, 8.06], "bonds_of_the_Ti_that_was_there_in_r2scan": "O at 1.84, O at 1.89, O at 1.96, O at 1.97, O at 1.98, O at 2.20 Å", "the_host_cells_atoms_by_number_of_bonds_in_r2scan": {"O": {"2": 16, "3": 46, "4": 10}, "Ti": {"5": 8, "6": 26, "7": 2}}, "structure_before_relaxing_made_from_the_r2scan_host": {"lattice_angstrom": [[10.793, -0.065, -0.27], [-0.067, 10.968, -0.284], [-0.276, -0.288, 10.715]], "positions_angstrom": {"O1": [7.68, 6.9, 1.8], "O2": [7.91, 8.21, 5.47], "O3": [10.62, 1.47, -0.19], "O4": [2.48, 8.18, 9.56], "O5": [7.06, 0.1, 5.81], "O6": [9.34, 9.24, 10.44], "O7": [0.48, 2.34, 2.52], "O8": [8.64, 2.74, 4.87], "O9": [9.69, 10.28, 5.7], "O10": [10.11, 0.92, 4.14], "O11": [2.57, 9.88, 7.36], "O12": [8.84, 8.46, 7.78], "O13": [8.07, 4.98, 10.7], "O14": [4.33, 8.24, 6.93], "O15": [4.32, 9.82, 9.29], "O16": [4.97, 2.05, 4.67], "O17": [9.86, 8.01, 3.84], "O18": [8.25, 10.81, 8.24], "O19": [2.88, 0.3, 4.16], "O20": [3.62, 3.24, 7.32], "O21": [2.43, 6.11, 8.13], "O22": [8.29, 9.58, 2.93], "O23": [10.29, 6.23, 5.7], "O24": [3.7, 8.66, 4.06], "O25": [3.19, 6.56, 1.28], "O26": [7.42, 1.4, 3.32], "O27": [0.3, 3.58, 5.52], "O28": [8.16, 3.48, 1.76], "O29": [2.38, 2.29, 10.95], "O30": [8.43, 4.74, 6.47], "O31": [6.6, 2.62, 6.76], "O32": [1.12, 6.57, 0.01], "O33": [5.7, 4.17, 8.3], "O34": [7.05, 7.51, 9.61], "O35": [1.03, 5.68, 3.93], "O36": [1.36, 1.11, 6.26], "O37": [6.39, 9.19, 7.71], "O38": [5.96, 7.65, 3.84], "O39": [5.81, 10.2, 2.46], "O40": [5.01, 2.38, 9.98], "O41": [9.69, 2.17, 7.36], "O42": [9.18, 0.67, 1.75], "O43": [7.97, 2.4, 9.58], "O44": [7.0, 10.34, -0.1], "O45": [4.77, 6.48, 9.31], "O46": [5.75, 0.61, 8.55], "O47": [2.72, 3.16, 4.46], "O48": [0.59, 8.34, 7.14], "O49": [8.39, 5.83, 3.86], "O50": [1.73, 4.38, 1.92], "O51": [5.93, 4.85, 0.42], "O52": [4.22, 0.58, 0.74], "O53": [0.42, 10.17, 2.49], "O54": [2.4, 7.18, 5.72], "O55": [1.58, -0.3, 0.36], "O56": [0.13, 0.1, 8.54], "O57": [4.55, 3.57, 2.22], "O58": [5.46, 7.79, 1.02], "O59": [10.3, 5.99, 1.4], "O60": [1.02, 9.45, 4.84], "O61": [9.71, 6.04, 8.53], "O62": [3.93, 5.65, 4.1], "O63": [3.25, 9.34, 1.69], "O64": [4.84, 5.87, 6.65], "O65": [3.21, 4.57, 9.9], "O66": [4.19, 0.79, 6.79], "O67": [9.92, 4.03, 3.16], "O68": [1.45, 7.81, 3.03], "O69": [10.62, 3.69, 10.07], "O70": [6.11, 4.32, 4.86], "O71": [7.11, 6.44, 7.26], "O72": [6.73, 1.64, 0.95], "Ti73": [6.8, 1.71, 5.08], "Ti74": [9.37, 1.26, 8.88], "Ti75": [3.12, 1.49, 5.43], "Ti76": [2.88, 6.72, -0.52], "Ti77": [1.0, 2.9, 0.78], "Ti78": [0.69, 7.38, 4.84], "Ti79": [9.46, 4.66, 4.98], "Ti80": [4.55, 10.14, 7.52], "Ti81": [5.34, 11.38, 10.14], "Ti82": [0.75, 10.3, 6.89], "Ti83": [4.17, 7.09, 5.09], "Ti84": [10.0, 9.93, 3.7], "Ti85": [7.85, 7.73, 3.62], "Ti86": [5.73, 7.37, 8.01], "Ti87": [4.15, 3.65, 0.41], "Ti88": [9.19, 2.19, 3.0], "Ti89": [4.51, 3.84, 3.96], "Ti90": [1.5, 6.31, 1.97], "Ti91": [8.02, 9.75, 6.44], "Ti92": [6.54, 4.63, 6.6], "Ti93": [3.15, 10.07, -0.01], "Ti94": [9.02, 6.75, 7.08], "Ti95": [10.62, 10.78, 0.53], "Ti96": [1.13, 3.84, 3.64], "Ti97": [7.22, 3.37, 0.14], "Ti98": [9.9, 5.3, 10.18], "Ti99": [4.94, 8.68, 2.54], "Ti100": [7.38, 0.04, 2.01], "Ti101": [5.18, 2.3, 7.91], "Ti102": [2.29, 7.95, 7.55], "Ti103": [6.54, 6.63, 0.21], "Ti104": [10.45, 1.89, 5.76], "Ti105": [2.18, 9.62, 3.31], "Ti106": [7.88, 9.18, 9.34], "Ti107": [8.73, 5.3, 2.02], "Ca108": [3.88, 4.9, 8.06]}}, "gap_in_hse06_ev": 4.27, "gap_in_r2scan_ev": 3.01, "levels": [{"charges": "0/−1", "above_valence_edge_in_hse06_ev": 2.9, "below_conduction_edge_in_hse06_ev": 1.37, "above_valence_edge_in_r2scan_ev": 1.56, "notes_on_hse06": ["Here a carrier lies mainly on the film's atoms beyond the defect's first neighbours at charge 0, in a trap that the film has anyway or that the defect made."]}, {"charges": "−1/−2", "above_valence_edge_in_hse06_ev": 0.84, "below_conduction_edge_in_hse06_ev": 3.43, "above_valence_edge_in_r2scan_ev": 0.56, "notes_on_hse06": ["Here the spin changes on the atoms beside the Ca, and hardly on the Ca itself."]}, {"charges": "0/−2", "above_valence_edge_in_hse06_ev": 1.87, "below_conduction_edge_in_hse06_ev": 2.4, "above_valence_edge_in_r2scan_ev": 1.06, "notes_on_hse06": ["Here a carrier lies mainly on the film's atoms beyond the defect's first neighbours at charge 0, in a trap that the film has anyway or that the defect made."]}], "vertical_levels": [{"from_charge": "−1", "to_charge": "−2", "above_valence_edge_in_hse06_ev": 2.91, "below_conduction_edge_in_hse06_ev": 1.36}], "states_in_hse06": [{"charge": "0", "unpaired_electrons": 0, "carriers": "some trapped elsewhere in the film", "lowest_of_the_charges_tried_at_fermi_levels": "below 1.87 eV", "formation_energy_in_r2scan_ev": 2.78, "bonds_of_the_added_Ca": "O at 2.27, O at 2.41, O at 2.48, O at 2.50, O at 2.59, O at 2.61 Å", "new_bonds_between_anions": ["O15–O52 at 1.43 Å"], "trapped_pairs": [{"what": "two holes, in a new bond", "mainly_on": [{"atom": "O15", "from_the_added_atom_angstrom": 6.2, "bonds": "O at 1.43, Ti at 1.97, Ti at 2.05 Å"}, {"atom": "O52", "from_the_added_atom_angstrom": 6.2, "bonds": "O at 1.43, Ti at 1.93, Ti at 2.35 Å"}]}], "other_minima": [{"uncorrected_energy_over_this_in_hse06_ev": 0.15, "unpaired_electrons": 0}, {"uncorrected_energy_over_this_in_hse06_ev": 0.3, "unpaired_electrons": 0}, {"uncorrected_energy_over_this_in_hse06_ev": 0.85, "unpaired_electrons": 0}, {"uncorrected_energy_over_this_in_hse06_ev": 0.92, "unpaired_electrons": 0, "carriers": "on or beside the defect"}], "unpaired_electrons_tried_in_either_method": [0, 2], "starts": {"HSE06": 5, "r²SCAN": 39}, "largest_force_ev_per_angstrom": 0.023, "relaxed_positions_of_atoms_that_moved_over_0.15_angstrom": {"O2": [7.85, 8.04, 5.53], "O5": [7.17, 0.24, 5.87], "O6": [9.45, 9.4, 10.49], "O7": [0.65, 2.24, 2.4], "O9": [9.57, 10.16, 5.68], "O11": [2.38, 9.97, 7.65], "O13": [8.27, 4.78, 10.6], "O14": [4.03, 8.2, 7.33], "O15": [4.36, 9.81, 9.44], "O18": [7.95, 10.82, 8.33], "O19": [2.64, 0.43, 3.93], "O20": [3.33, 2.37, 7.06], "O21": [2.14, 6.14, 8.3], "O22": [8.24, 9.5, 3.09], "O26": [7.32, 1.58, 3.38], "O28": [8.06, 3.59, 1.82], "O29": [2.59, 2.14, 11.03], "O30": [8.31, 4.92, 6.29], "O31": [6.54, 2.85, 6.85], "O33": [4.78, 4.46, 7.43], "O34": [7.07, 7.67, 9.75], "O36": [1.19, 0.96, 6.29], "O37": [6.2, 9.14, 7.5], "O38": [5.97, 7.82, 3.71], "O39": [5.73, 10.49, 2.42], "O40": [5.24, 2.69, 9.69], "O42": [9.02, 0.79, 1.77], "O43": [7.75, 2.1, 9.62], "O44": [7.14, 10.58, -0.19], "O45": [4.77, 6.67, 9.47], "O46": [5.37, 0.71, 8.21], "O48": [0.57, 8.29, 6.96], "O51": [6.01, 4.98, 0.41], "O52": [4.58, 0.3, -0.18], "O54": [2.45, 7.01, 5.79], "O55": [1.57, -0.13, 0.46], "O56": [-0.13, -0.1, 8.56], "O58": [5.47, 8.04, 1.08], "O63": [3.25, 9.52, 1.65], "O64": [5.38, 6.55, 6.16], "O65": [3.15, 4.52, 10.1], "O66": [4.1, -0.12, 6.1], "O69": [10.88, 3.71, 9.99], "O71": [7.1, 6.18, 7.75], "O72": [6.49, 1.85, 0.86], "Ti73": [6.87, 1.83, 5.24], "Ti74": [9.45, 1.1, 8.84], "Ti75": [3.29, 1.32, 5.38], "Ti76": [3.01, 6.63, -0.54], "Ti77": [1.2, 2.86, 0.74], "Ti80": [4.34, 10.08, 7.41], "Ti81": [6.31, 11.78, 9.48], "Ti83": [4.18, 7.12, 4.91], "Ti87": [4.29, 3.62, 0.31], "Ti91": [7.9, 9.59, 6.43], "Ti92": [6.36, 4.83, 6.45], "Ti94": [8.91, 6.64, 7.13], "Ti95": [10.64, 10.97, 0.66], "Ti97": [7.33, 3.67, 0.15], "Ti98": [10.12, 5.26, 10.15], "Ti99": [4.93, 8.94, 2.56], "Ti100": [7.11, 0.45, 1.85], "Ti101": [4.92, 2.68, 7.8], "Ti102": [2.2, 7.84, 7.71], "Ti103": [6.4, 6.86, 0.22], "Ti106": [8.04, 9.18, 9.43], "Ca108": [2.41, 4.56, 6.7]}}, {"charge": "−1", "unpaired_electrons": 1, "carriers": "on or beside the defect", "formation_energy_in_r2scan_ev": 4.34, "correction_included_in_hse06_ev": -0.04, "bonds_of_the_added_Ca": "O at 2.17, O at 2.30, O at 2.32, O at 2.38 Å", "atoms_with_most_spin": [{"atom": "O20", "spin": 0.8, "from_the_added_atom_angstrom": 2.3, "bonds": "Ti at 2.08, Ti at 2.18, Ca at 2.30 Å"}, {"atom": "O33", "spin": 0.17, "from_the_added_atom_angstrom": 2.4, "bonds": "Ti at 1.89, Ti at 1.93, Ca at 2.38 Å"}], "other_minima": [{"uncorrected_energy_over_this_in_hse06_ev": -0.48, "unpaired_electrons": 1, "carriers": "some trapped elsewhere in the film"}, {"uncorrected_energy_over_this_in_hse06_ev": -0.26, "unpaired_electrons": 1, "carriers": "some trapped elsewhere in the film"}, {"uncorrected_energy_over_this_in_hse06_ev": 0.13, "unpaired_electrons": 1}], "unpaired_electrons_tried_in_either_method": [1], "starts": {"HSE06": 4, "r²SCAN": 20}, "largest_force_ev_per_angstrom": 0.02, "relaxed_positions_of_atoms_that_moved_over_0.15_angstrom": {"O2": [7.9, 8.02, 5.56], "O8": [8.79, 2.71, 4.92], "O11": [2.48, 9.89, 7.5], "O14": [4.17, 8.17, 7.23], "O19": [2.79, 0.34, 3.9], "O20": [3.87, 2.28, 7.19], "O21": [2.1, 6.18, 8.24], "O27": [0.42, 3.58, 5.61], "O29": [2.19, 2.25, 10.89], "O30": [8.35, 4.85, 6.3], "O31": [6.79, 2.73, 6.72], "O33": [5.02, 4.18, 7.63], "O34": [7.05, 7.61, 9.73], "O39": [5.83, 10.35, 2.44], "O40": [4.82, 2.46, 10.05], "O41": [9.89, 2.11, 7.4], "O43": [7.2, 2.81, 9.3], "O44": [6.95, 10.49, -0.17], "O45": [4.81, 6.57, 9.43], "O46": [5.5, 0.67, 8.44], "O48": [0.64, 8.29, 6.9], "O56": [0.18, -0.13, 8.52], "O64": [5.31, 6.33, 6.25], "O65": [2.98, 4.53, 9.91], "O66": [4.22, -0.06, 6.2], "O71": [7.14, 6.15, 7.71], "Ti74": [9.7, 0.91, 8.71], "Ti75": [3.41, 1.25, 5.32], "Ti81": [5.17, 11.44, 10.1], "Ti82": [0.89, 10.2, 6.73], "Ti83": [4.24, 7.07, 4.93], "Ti87": [3.9, 3.67, 0.39], "Ti92": [6.43, 4.74, 6.44], "Ti94": [8.9, 6.67, 7.12], "Ti97": [7.03, 3.52, 0.25], "Ti100": [7.3, 0.26, 1.92], "Ti101": [5.69, 2.5, 8.18], "Ca108": [2.64, 4.17, 7.65]}}, {"charge": "−2", "unpaired_electrons": 0, "lowest_of_the_charges_tried_at_fermi_levels": "above 1.87 eV", "formation_energy_in_r2scan_ev": 4.9, "correction_included_in_hse06_ev": 0.05, "bonds_of_the_added_Ca": "O at 2.26, O at 2.40, O at 2.41, O at 2.48, O at 2.55 Å", "other_minima": [{"uncorrected_energy_over_this_in_hse06_ev": 0.1, "unpaired_electrons": 0}], "unpaired_electrons_tried_in_either_method": [0, 2], "starts": {"HSE06": 3, "r²SCAN": 16}, "largest_force_ev_per_angstrom": 0.029, "relaxed_positions_of_atoms_that_moved_over_0.15_angstrom": {"O11": [2.45, 9.9, 7.61], "O14": [4.15, 8.18, 7.08], "O19": [2.69, 0.39, 3.95], "O20": [3.62, 2.7, 6.98], "O21": [2.16, 6.15, 8.24], "O33": [5.58, 4.32, 8.12], "O34": [7.16, 7.55, 9.78], "O45": [4.82, 6.66, 9.46], "O46": [5.36, 0.69, 8.39], "O54": [2.42, 7.01, 5.78], "O64": [5.16, 6.16, 6.38], "O66": [4.11, 0.02, 6.24], "O71": [7.2, 6.35, 7.55], "Ti75": [3.27, 1.32, 5.41], "Ti80": [4.42, 10.04, 7.52], "Ti100": [7.3, 0.22, 1.91], "Ti101": [5.13, 2.57, 7.94], "Ca108": [2.32, 4.66, 6.55]}}]}